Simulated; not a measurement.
{"formula": "NaSnSbBr6", "space_group": "P4_2nm", "property": "relaxed structure and formation energy", "method": {"name": "r²SCAN+rVV10", "program": "dft"}, "notes": ["A learned potential took the relaxation's first steps, and DFT finished it. No distortion of lower symmetry was looked for, except any that an order of spins or orbitals brings, so the crystal may be unstable against one.", "The values with spin–orbit coupling rest on a further run, with no atom moved. All the others leave it out.", "The hull is built from a list of measured and predicted phases of these elements, in the same method. Most of those were relaxed by a learned potential and then loosely by DFT, which in a few left the potential's cell as it was.", "A label such as Br1 counts that element's sites, in the structure's order.", "Our list of phases has no other structure of this formula, so none was compared.", "The gap of a halide in r²SCAN+rVV10 is typically 25 to 35% too narrow, by our tests.", "With spin–orbit coupling a gap in r²SCAN+rVV10 is usually too narrow, so it needn't be nearer the real one than the gap without."], "values": {"formation_energy_eV_per_atom": -0.925, "energy_above_hull_meV_per_atom": 48, "cohesive_energy_eV_per_atom": 2.73, "band_gap_eV": 2.08, "gap_is_direct": false, "least_direct_gap_eV": 2.23, "density_g_per_cm3": 4.09, "volume_Å3_per_atom": 33.48, "magnetic_order": "none", "formation_energy_with_spin_orbit_eV_per_atom": -0.915, "band_gap_with_spin_orbit_eV": 1.9, "least_direct_gap_with_spin_orbit_eV": 2.06, "dimensions_of_bonding": 3, "is_polar": true, "nearest_neighbours_Å": {"Sb–Br": 2.8, "Na–Br": 2.92, "Sn–Br": 2.94}, "neighbours": {"Na": "6 Br (4 at 2.92 and 2 at 2.94 Å) [NaBr₆ octahedron, angles 81 to 96°]", "Sn": "6 Br (2 at 2.94, 2 at 2.95 and 2 at 2.96 Å) [SnBr₆ octahedron, angles 82 to 96°]", "Sb": "6 Br (2 at 2.80, 2 at 2.81 and 2 at 2.82 Å) [SbBr₆ octahedron, angles 85 to 95°]", "Br1": "1 Sb at 2.82 Å, 1 Na at 2.92 Å and 1 Sn at 2.94 Å", "Br2": "1 Sb at 2.80 Å, 1 Na at 2.92 Å and 1 Sn at 2.95 Å", "Br3": "1 Sb at 2.81 Å, 1 Na at 2.94 Å and 1 Sn at 2.96 Å"}, "lowest_mixture_of_other_formulas": [{"formula": "SbBr3", "space_group": "Pnma", "share_of_atoms": 0.444, "formation_energy_eV_per_atom": -0.663, "structure_is_from": "the Materials Project"}, {"formula": "SnBr2", "space_group": "Pnma", "share_of_atoms": 0.333, "formation_energy_eV_per_atom": -0.832, "structure_is_from": "the Materials Project"}, {"formula": "NaBr", "space_group": "Fm-3m", "share_of_atoms": 0.222, "formation_energy_eV_per_atom": -1.8, "structure_is_from": "the Materials Project"}], "energy_above_that_mixture_meV_per_atom": 48}, "structure": {"cell": {"a": 6.849, "c": 12.848}, "sites": [["Na", "2a", 0, 0, 0], ["Sn", "2a", 0, 0, 0.3318], ["Sb", "2a", 0, 0, 0.6661], ["Br", "4c", 0.1986, 0.1986, 0.5052], ["Br", "4c", 0.1952, 0.1952, 0.827], ["Br", "4c", 0.2101, 0.2101, 0.1646]], "relaxed_in": "r²SCAN+rVV10", "before_relaxation": {"source": "a calculated one from the Alexandria database", "space_group": "P4_2nm", "cell": {"a": 6.984, "c": 13.124}, "sites": [["Na", "2a", 0, 0, 0], ["Sn", "2a", 0, 0, 0.3314], ["Sb", "2a", 0, 0, 0.6669], ["Br", "4c", 0.1932, 0.1932, 0.5059], ["Br", "4c", 0.1948, 0.1948, 0.825], ["Br", "4c", 0.2116, 0.2116, 0.167]]}}, "notes_on_the_results": {"notes": ["Through its 6 Br, Na shares edges with 1 Sn and 1 Sb, and corners with 4 Sn and 4 Sb. Through its 6 Br, Sn shares edges with 1 Na and 1 Sb, and corners with 4 Na and 4 Sb. Through its 6 Br, Sb shares edges with 1 Na and 1 Sn, and corners with 4 Na and 4 Sn.", "The formation energy is relative to bcc Na, grey Sn, rhombohedral Sb and solid Br₂.", "No moments survive from a start with parallel spins.", "The band gap is indirect, from Γ to a point near k = (0.47, 0, 0). The least direct gap lies at Γ. Here k is in the reciprocal axes of the conventional cell."], "on_the_method": {"known_error": "On compounds with a large volume per atom in our tests, it missed measured formation enthalpies by 0.06 eV per atom and volumes by 1.7% on average. Its competing phases and elements may have used any of our builds. Put on one zero, their energies agreed within 0.13 meV per atom in nine of ten, but about one magnetic run in fifty ended in another state."}}, "run_times": {"relaxation_and_ground_state": ["The learned potential PET-MAD, first guess at the structure, which DFT may not use (18 atoms): 12 s on 4 vCPUs (AMD EPYC).", "r²SCAN+rVV10 single point, 3 runs (18 atoms): from 20 s (18 k-points) to 52 s (16 k-points, spin-polarised) on 4 vCPUs (Intel Xeon), summing to 1.7 min.", "r²SCAN+rVV10 relaxation (18 atoms, 16 k-points, 5 steps): 12 s on 16 vCPUs (Intel Xeon).", "r²SCAN+rVV10 single point with band energies, 3 runs (18 atoms, 16 k-points): from 10 s (bands at 31 k-points) to 14 s (bands at 21 k-points) on 16 vCPUs (Intel Xeon), summing to 35 s.", "r²SCAN+rVV10 single point with band energies (18 atoms, 16 k-points, bands at 7 k-points): 26 s on 4 vCPUs (Intel Xeon).", "r²SCAN+rVV10+SOC single point with band energies, 2 runs (18 atoms, 18 k-points): 25 s (bands at 11 k-points) and 48 s (with a search for the band edges over many further k-points) on 16 vCPUs (Intel Xeon).", "Together these used 41 vCPU-minutes."]}}